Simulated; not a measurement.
{"material": "amorphous Si₇₀Sr₃₀ oxynitride with 18% N", "nominal_atomic_percent": {"N": 10.97, "O": 49.96, "Si": 27.35, "Sr": 11.72}, "how_its_cells_were_made": "The learned potential PET-MAD-S 1.6 cooled 6 melts of about 98 atoms (starting temperature 4100 to 4200 K) at 89 to 93 K/ps, with its pressure corrected to DFT's, to 45% of their starting temperature, and then to 300 K in a few ps. VASP, in r²SCAN+rVV10 without spin, then relaxed each glass's atoms and volume at 0 K. Springs kept the hot anions from pairing. So fast a quench leaves more disorder than a real glass has, and the composition may really crystallise or unmix.", "cell": "Number 2 of 6. One cell's values scatter about the glass's.", "atoms_in_the_cell": {"N": 12, "O": 50, "Si": 28, "Sr": 12}, "structure": {"method": "A learned potential's quench, last relaxed in r²SCAN+rVV10 by our DFT code.", "cubic_cell_side_angstrom": 11.254, "positions_angstrom": {"N": [[0.48, 10.31, 5.18], [2.14, 2.85, 4.26], [3.28, 5.11, 10.93], [9.38, 10.72, 6.12], [11.16, 3.15, 8.78], [4.59, 3.57, 6.3], [10.23, 8.0, 1.53], [4.28, 10.32, 4.76], [0.97, 6.52, 0.35], [5.28, 1.55, 4.39], [1.78, 3.63, 6.8], [1.55, 4.1, 1.69]], "O": [[6.91, 1.77, 6.61], [3.48, 6.64, 8.07], [4.78, 4.2, 3.65], [5.53, 3.75, 10.23], [9.99, 8.21, 4.92], [2.16, 1.58, 7.98], [5.65, 10.81, 2.43], [4.93, 2.28, 1.78], [9.12, 1.21, 1.43], [7.05, 3.22, 3.07], [8.03, 7.96, 3.11], [7.12, 0.54, 11.07], [3.5, 7.84, 4.18], [0.31, 5.03, 4.77], [2.49, 1.38, 2.03], [1.06, 7.64, 7.95], [3.94, 11.18, 0.55], [7.82, 4.6, 9.33], [3.5, 3.63, 8.76], [0.48, 1.25, 10.81], [0.75, 9.35, 0.01], [2.83, 8.79, 6.5], [9.59, 10.12, 3.25], [7.93, 9.77, 9.52], [8.22, 9.69, 1.0], [6.66, 6.59, 7.92], [4.12, 8.73, 1.7], [4.29, 1.35, 7.03], [7.67, 3.14, 0.29], [3.18, 6.32, 2.07], [10.14, 4.55, 2.5], [5.31, 8.31, 6.34], [3.25, 8.97, 9.16], [5.58, 5.92, 5.36], [0.15, 2.27, 2.46], [3.44, 2.26, 10.91], [9.23, 1.74, 10.04], [5.88, 9.49, 0.02], [9.06, 6.89, 9.27], [10.56, 3.6, 0.1], [8.85, 5.33, 7.04], [8.98, 5.83, 4.25], [1.56, 8.37, 2.4], [6.92, 5.66, 0.33], [11.21, 1.51, 6.55], [0.26, 10.65, 8.06], [7.02, 10.72, 4.65], [7.59, 7.56, 5.69], [9.54, 3.27, 4.87], [2.87, 5.36, 5.12]], "Si": [[9.04, 8.93, 2.16], [8.29, 1.64, 0.15], [0.82, 2.44, 7.6], [3.34, 2.8, 7.38], [11.15, 3.65, 1.6], [3.77, 1.48, 1.02], [2.23, 5.52, 0.91], [10.76, 2.36, 10.19], [10.99, 11.09, 6.62], [3.09, 7.84, 2.6], [1.77, 2.72, 2.69], [4.92, 10.05, 1.23], [8.2, 5.91, 8.35], [6.24, 6.99, 6.39], [1.7, 4.15, 5.19], [6.95, 4.3, 10.7], [10.13, 9.9, 4.83], [5.53, 2.76, 3.23], [3.92, 3.73, 10.31], [8.66, 7.38, 4.53], [4.4, 4.77, 5.16], [2.66, 8.03, 8.0], [4.05, 8.85, 5.41], [5.59, 11.07, 4.08], [5.44, 2.07, 6.07], [10.06, 4.58, 4.18], [7.36, 10.18, 10.94], [0.58, 8.05, 1.0]], "Sr": [[9.55, 5.98, 0.19], [6.7, 5.56, 2.73], [4.83, 7.15, 10.0], [8.91, 2.98, 7.3], [1.06, 7.57, 5.35], [7.14, 10.52, 7.06], [0.01, 11.23, 1.51], [8.49, 1.35, 3.84], [2.12, 11.03, 9.7], [2.47, 0.57, 5.32], [10.41, 8.9, 9.25], [1.49, 5.37, 8.95]]}}, "density": {"method": "The volume that VASP's r²SCAN+rVV10 gave after the learned potential's quench.", "known_error": "It was 4% from the measured density (root mean square) in 45 oxide glasses and dense films.", "g_per_cm3": 3.27}, "thermal_conductivity": {"method": "Calculated by the harmonic theory of Allen and Feldman, in r²SCAN+rVV10 without spin, by our plane-wave PAW DFT code. That relaxed the cell's atoms again at its volume, to 0.003 eV/Å, and found its force constants by perturbation theory, at 500 eV and Γ. They were interpolated to 4×4×4 wavevectors, with the long-ranged forces of the Born charges. A mode's diffusivity sums its couplings to the others by the heat flux, and we gave that sum's delta function a Gaussian's standard deviation of 1.3 meV, which is four spacings of the lower half of the modes. The modes have Bose–Einstein statistics, and the structure is frozen at every temperature. Anharmonicity, the long free paths of sound waves, any electrons' heat and a film's interfaces are left out.", "known_error": "It usually reads low, and it failed its check on films. For about 55 bulk oxide glasses at room temperature, it gave a median 0.8 of the measured value, and 0.65 to 1.1 for eight in ten. About a quarter of those were measured as diffusivities, which we multiplied by our own heat capacities. For 19 oxide and nitride films the median was 0.8 too, but that range was 0.5 to 1.6, and it predicted the changes between one laboratory's films no better than assuming none. In–Zn and In–Ga–Zn oxides read 0.45 to 0.75, and no oxide of Hf or Zr could be checked. Other temperatures are nearly unchecked, and the cold values can be much lower still, as Si₃N₄'s was at 100 K.", "at_300_k_w_per_m_k": 0.751, "along_x_y_and_z_at_300_k_w_per_m_k": [0.764, 0.723, 0.766], "by_temperature_w_per_m_k": {"100 K": 0.387, "150 K": 0.528, "200 K": 0.627, "250 K": 0.698, "300 K": 0.751, "400 K": 0.823, "500 K": 0.868, "600 K": 0.896}}, "dielectric_response": {"method": "Perturbation theory in r²SCAN+rVV10 by our DFT code, on a shifted 2×2×2 mesh, with the ions' part from the harmonic modes at Γ. One soft mode can dominate that part in a cell.", "known_error": "These weren't themselves checked against measurements. In 356 oxide cells both constants were a median 2% above those of a method in VASP, whose static constant erred by about 25% against measured oxides. That one was 1.6 to 1.8 times too high for five of nine films with much La or Zr, and only 0.4 to 0.6 of the four highest measured constants, those of Nb₂O₅, SrTa₂O₆, LaLuO₃ and a bismuth borate.", "electronic_dielectric_constant": 2.8, "static_dielectric_constant": 7.8, "mean_born_charges_e": {"N": -2.11, "O": -1.81, "Si": 3.09, "Sr": 2.44}}, "run_times": ["r²SCAN+rVV10 relaxation, perturbation theory with a field and Allen–Feldman sums in our DFT code (102 atoms): 544 s on 16 vCPUs (AMD EPYC)."]}